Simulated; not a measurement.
{"series": "Ir(CH2CHCH2)2(CH2CCH2)* → Ir(CH2CHCH2)2* + CH2CCH2*, on the clean faces of conductors", "what_changes": "the face", "about": "These values are gathered from the members' own records, and the series may have further members that aren't given here. A pair of members is compared in the methods that have both. The methods disagree on it if two put it in opposite orders, each by more than any stated margin, and it's otherwise too close to tell if one is within that margin. Signs are counted likewise. A percentage is null where the mean size is within the margin. Agreement between methods doesn't show that they're right.", "quantities": [{"quantity": "the reaction's energy, in eV", "methods_and_checks": ["Plane-wave PAW DFT. rev-vdW-DF2 made the structures and vibrations, from starts that learned potentials proposed, and r²SCAN+rVV10, optB88-vdW and RPBE are single points on those structures. optB88-vdW is close kin to rev-vdW-DF2, so their agreement shows little, and RPBE has no dispersion, so it binds large fragments too weakly. A star marks what is adsorbed. Each fragment is alone in its cell on a clean face, where a film that grows is crowded and rough. Energies are electronic, with no zero-point energy unless they say so. Against 9 binding energies of H, O and small molecules on Ru, Rh and Ir, derived from measurements, the mean absolute error was 0.33 eV (29% of the mean size) in rev-vdW-DF2, 0.49 (43%) in r²SCAN+rVV10, 0.33 (29%) in optB88-vdW and 0.29 (25%) in RPBE. In rev-vdW-DF2, all of them were too strong. RPBE's error is mostly that of NH₃ and two alkanes, which it binds too weakly or not at all. In rev-vdW-DF2, 7 differences between them of over 0.2 eV (0.61 on average) were 25% off, and 100% had the right sign. So rev-vdW-DF2 missed our pass mark (0.2 eV and 25%, with differences under 50% off and 85% right in sign). Trends between faces are barely tested. No measured case had a halogen, a precursor or a large ligand, or was on Mo or a compound. In all 26 whole reactions that were checked against tabulated enthalpies (of metal halides, carbonyls and RuO₄), all four methods put the way from the gaseous precursor to the film too far uphill, by a mean 1.6 to 1.9 eV a molecule (47% to 57% of the mean size). Their spread doesn't show this error, and how it's shared among the steps is unknown."], "members": [{"member": "Ir(111)", "rev-vdW-DF2": -0.29, "r²SCAN+rVV10": -0.4, "optB88-vdW": -0.26, "RPBE": -0.45}, {"member": "Ir(211)", "rev-vdW-DF2": -0.45, "r²SCAN+rVV10": -0.53, "optB88-vdW": -0.47, "RPBE": -0.67}, {"member": "IrSi(011)", "rev-vdW-DF2": 0.0, "r²SCAN+rVV10": -0.09, "optB88-vdW": 0.09, "RPBE": -0.11}], "agreement": {"margin": 0.05, "all methods but RPBE": {"on_each_member's_sign": {"agree": 2, "disagree": 1}, "on_each_pair's_order": {"agree": 3, "disagree": 0}}, "all methods": {"on_each_member's_sign": {"agree": 2, "disagree": 1}, "on_each_pair's_order": {"agree": 3, "disagree": 0}}, "r²SCAN+rVV10 against rev-vdW-DF2": {"on_each_member's_sign": {"agree": 2, "disagree": 0, "too_close_to_tell": 1}, "on_each_pair's_order": {"agree": 3, "disagree": 0}, "mean_difference": -0.0933, "mean_absolute_difference_as_percent_of_the_mean_size": 37.8, "mean_absolute_difference_in_changes_between_members_as_percent_of_their_mean_size": 6.7}, "optB88-vdW against rev-vdW-DF2": {"on_each_member's_sign": {"agree": 2, "disagree": 0, "too_close_to_tell": 1}, "on_each_pair's_order": {"agree": 3, "disagree": 0}, "mean_difference": 0.0333, "mean_absolute_difference_as_percent_of_the_mean_size": 18.9, "mean_absolute_difference_in_changes_between_members_as_percent_of_their_mean_size": 24.4}, "RPBE against rev-vdW-DF2": {"on_each_member's_sign": {"agree": 2, "disagree": 0, "too_close_to_tell": 1}, "on_each_pair's_order": {"agree": 3, "disagree": 0}, "mean_difference": -0.163, "mean_absolute_difference_as_percent_of_the_mean_size": 66.2, "mean_absolute_difference_in_changes_between_members_as_percent_of_their_mean_size": 24.4}}}, {"quantity": "the barrier, as the rise from the reactants to the highest of them, the top and the products, in eV", "methods_and_checks": ["Plane-wave PAW DFT. rev-vdW-DF2 made the structures and vibrations, from starts that learned potentials proposed, and r²SCAN+rVV10, optB88-vdW and RPBE are single points on those structures. optB88-vdW is close kin to rev-vdW-DF2, so their agreement shows little, and RPBE has no dispersion, so it binds large fragments too weakly. A star marks what is adsorbed. Each fragment is alone in its cell on a clean face, where a film that grows is crowded and rough. Energies are electronic, with no zero-point energy unless they say so. Against 15 barriers of small molecules on Ru, Rh, Ir and NiAl, derived from measurements (three are those of functionals that match molecular beams, one of them RPBE), the mean absolute error was 0.41 eV (46% of the mean size) in rev-vdW-DF2, 0.50 (55%) in r²SCAN+rVV10, 0.35 (39%) in optB88-vdW and 0.16 (18%) in RPBE. On average rev-vdW-DF2 put the 7 from the gas 0.56 eV (77%) too low, the 5 splittings on the surface 0.29 eV (31%) too low and the 3 recombinations 0.28 eV (22%) too high. In rev-vdW-DF2, 29 differences between them of over 0.2 eV (0.87 on average) were 58% off, and 86% had the right sign. So rev-vdW-DF2 missed our pass mark (0.2 eV and 25%, with differences under 50% off and 85% right in sign). RPBE met it. Trends between faces are barely tested. No measured case had a halogen, a precursor or a large ligand, or was on Mo or a silicide. In all 26 whole reactions that were checked against tabulated enthalpies (of metal halides, carbonyls and RuO₄), all four methods put the way from the gaseous precursor to the film too far uphill, by a mean 1.6 to 1.9 eV a molecule (47% to 57% of the mean size). Their spread doesn't show this error, and how it's shared among the steps is unknown."], "members": [{"member": "Ir(111)", "note": "On the lowest proposed path DFT couldn't converge this step's saddle, so the barrier is only an estimate, which may be too high or too low.", "rev-vdW-DF2": 0.05, "r²SCAN+rVV10": 0.0, "optB88-vdW": 0.05, "RPBE": 0.01}, {"member": "Ir(211)", "rev-vdW-DF2": 0.1, "r²SCAN+rVV10": 0.07, "optB88-vdW": 0.09, "RPBE": 0.0}, {"member": "IrSi(011)", "note": "In DFT a rough band between a minimum of the reactants and one of the products showed no saddle above both, so the top is the highest minimum on it. ", "rev-vdW-DF2": 0.86, "r²SCAN+rVV10": 0.82, "optB88-vdW": 0.84, "RPBE": 0.48}], "agreement": {"margin": 0.05, "all methods but RPBE": {"on_each_member's_sign": {"agree": 2, "disagree": 0, "too_close_to_tell": 1}, "on_each_pair's_order": {"agree": 2, "disagree": 0, "too_close_to_tell": 1}}, "all methods": {"on_each_member's_sign": {"agree": 1, "disagree": 0, "too_close_to_tell": 2}, "on_each_pair's_order": {"agree": 2, "disagree": 0, "too_close_to_tell": 1}}, "r²SCAN+rVV10 against rev-vdW-DF2": {"on_each_member's_sign": {"agree": 2, "disagree": 0, "too_close_to_tell": 1}, "on_each_pair's_order": {"agree": 2, "disagree": 0, "too_close_to_tell": 1}, "mean_difference": -0.04, "mean_absolute_difference_as_percent_of_the_mean_size": 11.9, "mean_absolute_difference_in_changes_between_members_as_percent_of_their_mean_size": 2.5}, "optB88-vdW against rev-vdW-DF2": {"on_each_member's_sign": {"agree": 2, "disagree": 0, "too_close_to_tell": 1}, "on_each_pair's_order": {"agree": 2, "disagree": 0, "too_close_to_tell": 1}, "mean_difference": -0.01, "mean_absolute_difference_as_percent_of_the_mean_size": 3.0, "mean_absolute_difference_in_changes_between_members_as_percent_of_their_mean_size": 2.5}, "RPBE against rev-vdW-DF2": {"on_each_member's_sign": {"agree": 1, "disagree": 0, "too_close_to_tell": 2}, "on_each_pair's_order": {"agree": 2, "disagree": 0, "too_close_to_tell": 1}, "mean_difference": -0.173, "mean_absolute_difference_as_percent_of_the_mean_size": 51.5, "mean_absolute_difference_in_changes_between_members_as_percent_of_their_mean_size": 42.0}}}]}